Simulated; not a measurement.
{"series": "The ions of TaF5L (L neutral), in the gas", "what_changes": "the ligand L", "about": "These values are gathered from the members' own records, and the series may have further members that aren't given here. A pair of members is compared in the methods that have both. The methods disagree on it if two put it in opposite orders, each by more than any stated margin, and it's otherwise too close to tell if one is within that margin. Signs are counted likewise. A percentage is null where the mean size is within the margin. Agreement between methods doesn't show that they're right.", "quantities": [{"quantity": "the vertical ionisation energy, in eV", "methods_and_checks": ["Single points in PySCF, in a triple-zeta basis with diffuse functions (quadruple zeta for CCSD(T)), on ωB97X-D3(BJ) structures, with a shared spin–orbit shift and, unless the value is vertical, zero-point energy. A member may never have been made. The check that follows covers only the members that are marked as within it. On 24 measured vertical ionisation energies of transition metals' compounds (d⁰ and d¹⁰ halides and oxides, metallocenes and two carbonyls), ωB97M-V is off by a mean of 0.22 eV (2.3%), which passes the limit of 5% that was set beforehand, as do its trends."], "members": [{"member": "TaF5(C2H4) (L = C2H4, ethylene)", "ωB97M-V": 11.91, "PBE0-D3(BJ)": 11.79, "r²SCAN-D4": 11.57, "B2GP-PLYP-D3(BJ)": 11.95}, {"member": "TaF5(CO) (L = CO, carbonyl)", "note": "ωB97M-V probably spreads the hole over the fluorines too widely. For 112 smaller fluorides where r²SCAN is similarly low, its vertical ionisation energy was a median 0.31 eV (2%) below CCSD(T)'s, and mostly 0.1 to 0.5 eV.", "ωB97M-V": 14.39, "PBE0-D3(BJ)": 13.83, "r²SCAN-D4": 13.24, "B2GP-PLYP-D3(BJ)": 14.17}, {"member": "TaF5(PH3) (L = PH3, phosphine)", "ωB97M-V": 12.0, "PBE0-D3(BJ)": 11.78, "r²SCAN-D4": 11.51, "B2GP-PLYP-D3(BJ)": 11.95, "CCSD(T)": 12.09}, {"member": "TaF5(PMe3) (L = PMe3, trimethylphosphine)", "ωB97M-V": 10.31, "PBE0-D3(BJ)": 10.08, "r²SCAN-D4": 9.85, "B2GP-PLYP-D3(BJ)": 10.25}, {"member": "TaF5(AsH3) (L = AsH3, arsine)", "ωB97M-V": 11.72, "PBE0-D3(BJ)": 11.59, "r²SCAN-D4": 11.37, "B2GP-PLYP-D3(BJ)": 11.72, "CCSD(T)": 11.82}, {"member": "TaF5(NH3) (L = NH3, ammine)", "ωB97M-V": 13.5, "PBE0-D3(BJ)": 13.12, "r²SCAN-D4": 12.56, "B2GP-PLYP-D3(BJ)": 13.64, "CCSD(T)": 13.75}, {"member": "TaF5(NHMe2) (L = NHMe2, dimethylamine)", "ωB97M-V": 11.84, "PBE0-D3(BJ)": 11.58, "r²SCAN-D4": 11.27, "B2GP-PLYP-D3(BJ)": 11.86}, {"member": "TaF5(NMe3) (L = NMe3, trimethylamine)", "ωB97M-V": 11.38, "PBE0-D3(BJ)": 11.14, "r²SCAN-D4": 10.89, "B2GP-PLYP-D3(BJ)": 11.4}, {"member": "TaF5(py) (L = py, pyridine)", "ωB97M-V": 10.71, "PBE0-D3(BJ)": 10.69, "r²SCAN-D4": 10.61, "B2GP-PLYP-D3(BJ)": 10.81}, {"member": "TaF5(NCMe) (L = NCMe, acetonitrile)", "note": "ωB97M-V probably spreads the hole over the fluorines too widely. For 112 smaller fluorides where r²SCAN is similarly low, its vertical ionisation energy was a median 0.31 eV (2%) below CCSD(T)'s, and mostly 0.1 to 0.5 eV. In B2GP-PLYP-D3(BJ), TaF5(NCMe)⁺ at the neutral's structure slid away from the electronic state that it started in.", "ωB97M-V": 13.5, "PBE0-D3(BJ)": 12.86, "r²SCAN-D4": 12.21, "B2GP-PLYP-D3(BJ)": 13.96}, {"member": "TaF5(OH2) (L = OH2, aqua)", "note": "In B2GP-PLYP-D3(BJ), TaF5(OH2)⁺ at the neutral's structure slid away from the electronic state that it started in.", "ωB97M-V": 14.11, "PBE0-D3(BJ)": 13.53, "r²SCAN-D4": 12.89, "B2GP-PLYP-D3(BJ)": 14.5, "CCSD(T)": 14.31}, {"member": "TaF5(OMe2) (L = OMe2, dimethyl ether)", "ωB97M-V": 11.94, "PBE0-D3(BJ)": 11.73, "r²SCAN-D4": 11.42, "B2GP-PLYP-D3(BJ)": 12.05}, {"member": "TaF5(thf) (L = thf, tetrahydrofuran)", "ωB97M-V": 11.38, "PBE0-D3(BJ)": 11.15, "r²SCAN-D4": 10.86, "B2GP-PLYP-D3(BJ)": 11.5}, {"member": "TaF5(SMe2) (L = SMe2, dimethyl sulfide)", "ωB97M-V": 10.61, "PBE0-D3(BJ)": 10.45, "r²SCAN-D4": 10.27, "B2GP-PLYP-D3(BJ)": 10.59}], "agreement": {"margin": 0.05, "all methods": {"on_each_member's_sign": {"agree": 14, "disagree": 0}, "on_each_pair's_order": {"agree": 83, "disagree": 6, "too_close_to_tell": 2}}, "PBE0-D3(BJ) against ωB97M-V": {"on_each_member's_sign": {"agree": 14, "disagree": 0}, "on_each_pair's_order": {"agree": 85, "disagree": 0, "too_close_to_tell": 6}, "mean_difference": -0.284, "mean_absolute_difference_as_percent_of_the_mean_size": 2.4, "mean_absolute_difference_in_changes_between_members_as_percent_of_their_mean_size": 13.9}, "r²SCAN-D4 against ωB97M-V": {"on_each_member's_sign": {"agree": 14, "disagree": 0}, "on_each_pair's_order": {"agree": 85, "disagree": 2, "too_close_to_tell": 4}, "mean_difference": -0.627, "mean_absolute_difference_as_percent_of_the_mean_size": 5.2, "mean_absolute_difference_in_changes_between_members_as_percent_of_their_mean_size": 27.5}, "B2GP-PLYP-D3(BJ) against ωB97M-V": {"on_each_member's_sign": {"agree": 14, "disagree": 0}, "on_each_pair's_order": {"agree": 85, "disagree": 2, "too_close_to_tell": 4}, "mean_difference": 0.075, "mean_absolute_difference_as_percent_of_the_mean_size": 1.0, "mean_absolute_difference_in_changes_between_members_as_percent_of_their_mean_size": 12.8}, "CCSD(T) against ωB97M-V": {"on_each_member's_sign": {"agree": 4, "disagree": 0}, "on_each_pair's_order": {"agree": 6, "disagree": 0}, "mean_difference": 0.16, "mean_absolute_difference_as_percent_of_the_mean_size": 1.2, "mean_absolute_difference_in_changes_between_members_as_percent_of_their_mean_size": 6.7}}}, {"quantity": "the adiabatic ionisation energy, in eV", "methods_and_checks": ["Single points in PySCF, in a triple-zeta basis with diffuse functions (quadruple zeta for CCSD(T)), on ωB97X-D3(BJ) structures, with a shared spin–orbit shift and, unless the value is vertical, zero-point energy. A member may never have been made. Each ion has the lowest form that any start reached. Other isomers weren't searched for, and may lie lower. The check that follows covers only the members that are marked as within it. On 23 measured adiabatic ionisation energies of transition metals' compounds (small oxides, carbonyls, Cp compounds and three monofluorides), ωB97M-V is off by a mean of 0.22 eV (2.9%), which passes the limit of 5% that was set beforehand, as do its trends."], "members": [{"member": "TaF5(C2H4) (L = C2H4, ethylene)", "note": "TaF5(C2H4)⁺ has 2 stretched or broken Ta–C bonds (4.00, 4.54 Å). Without the long bonds, its pieces are TaF5 (Hirshfeld charge +0.27) and C2H4 (Hirshfeld charge +0.73). DFT tends to favour such a sharing of the charge falsely. So this value isn't comparable with an intact ion's.", "ωB97M-V": 10.17, "PBE0-D3(BJ)": 10.04, "r²SCAN-D4": 9.98, "B2GP-PLYP-D3(BJ)": 10.21}, {"member": "TaF5(CO) (L = CO, carbonyl)", "note": "TaF5(CO)⁺ has 1 stretched or broken Ta–F bond (4.45 Å), 1 new Ta–O contact at a bonding distance (2.27 Å) and 1 new F–C contact at a bonding distance (1.27 Å). So this value isn't comparable with an intact ion's.", "ωB97M-V": 11.52, "PBE0-D3(BJ)": 11.08, "r²SCAN-D4": 11.06, "B2GP-PLYP-D3(BJ)": 11.52}, {"member": "TaF5(PH3) (L = PH3, phosphine)", "note": "TaF5(PH3)⁺ has 1 stretched or broken Ta–P bond (4.25 Å). Without the long bond, its pieces are TaF5 (Hirshfeld charge +0.24) and PH3 (Hirshfeld charge +0.76). So this value isn't comparable with an intact ion's.", "ωB97M-V": 9.84, "PBE0-D3(BJ)": 9.71, "r²SCAN-D4": 9.64, "B2GP-PLYP-D3(BJ)": 9.83, "CCSD(T)": 9.88}, {"member": "TaF5(PMe3) (L = PMe3, trimethylphosphine)", "note": "TaF5(PMe3)⁺ has 1 stretched or broken Ta–P bond (5.09 Å). Without the long bond, its pieces are TaF5 (Hirshfeld charge +0.09) and C3H9P (Hirshfeld charge +0.91). So this value isn't comparable with an intact ion's.", "ωB97M-V": 8.75, "PBE0-D3(BJ)": 8.56, "r²SCAN-D4": 8.48, "B2GP-PLYP-D3(BJ)": 8.76}, {"member": "TaF5(AsH3) (L = AsH3, arsine)", "note": "TaF5(AsH3)⁺ has 1 stretched or broken Ta–As bond (4.37 Å). Without the long bond, its pieces are TaF5 (Hirshfeld charge +0.20) and AsH3 (Hirshfeld charge +0.80). So this value isn't comparable with an intact ion's.", "ωB97M-V": 9.64, "PBE0-D3(BJ)": 9.6, "r²SCAN-D4": 9.58, "B2GP-PLYP-D3(BJ)": 9.71, "CCSD(T)": 9.66}, {"member": "TaF5(NH3) (L = NH3, ammine)", "note": "TaF5(NH3)⁺ has 1 stretched or broken Ta–N bond (4.55 Å). Without the long bond, its pieces are TaF5 (Hirshfeld charge +0.21) and NH3 (Hirshfeld charge +0.79). So this value isn't comparable with an intact ion's.", "ωB97M-V": 10.73, "PBE0-D3(BJ)": 10.53, "r²SCAN-D4": 10.49, "B2GP-PLYP-D3(BJ)": 10.67, "CCSD(T)": 10.73}, {"member": "TaF5(NHMe2) (L = NHMe2, dimethylamine)", "note": "TaF5(NHMe2)⁺ has 1 stretched or broken Ta–N bond (4.68 Å). Without the long bond, its pieces are TaF5 (Hirshfeld charge +0.14) and C2H7N (Hirshfeld charge +0.86). So this value isn't comparable with an intact ion's.", "ωB97M-V": 9.27, "PBE0-D3(BJ)": 8.99, "r²SCAN-D4": 8.95, "B2GP-PLYP-D3(BJ)": 9.29}, {"member": "TaF5(NMe3) (L = NMe3, trimethylamine)", "note": "TaF5(NMe3)⁺ has 1 stretched or broken Ta–N bond (4.69 Å). Without the long bond, its pieces are TaF5 (Hirshfeld charge +0.07) and C3H9N (Hirshfeld charge +0.93). So this value isn't comparable with an intact ion's.", "ωB97M-V": 8.9, "PBE0-D3(BJ)": 8.6, "r²SCAN-D4": 8.55, "B2GP-PLYP-D3(BJ)": 8.95}, {"member": "TaF5(py) (L = py, pyridine)", "note": "The methods disagree on the form of TaF5(py)⁺: another is lower in PBE0-D3(BJ) and r²SCAN-D4, by up to 0.19 eV.", "ωB97M-V": 10.28, "PBE0-D3(BJ)": 10.26, "r²SCAN-D4": 10.2, "B2GP-PLYP-D3(BJ)": 10.4}, {"member": "TaF5(NCMe) (L = NCMe, acetonitrile)", "note": "TaF5(NCMe)⁺ has 1 new F–C contact at a bonding distance (1.47 Å). So this value isn't comparable with an intact ion's.", "ωB97M-V": 11.86, "PBE0-D3(BJ)": 11.64, "r²SCAN-D4": 11.57, "B2GP-PLYP-D3(BJ)": 12.08}, {"member": "TaF5(OH2) (L = OH2, aqua)", "note": "TaF5(OH2)⁺ has 1 stretched or broken Ta–O bond (4.30 Å) and 1 new F–H contact at a bonding distance (1.09 Å). So this value isn't comparable with an intact ion's.", "ωB97M-V": 11.88, "PBE0-D3(BJ)": 11.65, "r²SCAN-D4": 11.67, "B2GP-PLYP-D3(BJ)": 11.87, "CCSD(T)": 11.95}, {"member": "TaF5(OMe2) (L = OMe2, dimethyl ether)", "note": "TaF5(OMe2)⁺ has 1 stretched or broken Ta–O bond (4.53 Å). Without the long bond, its pieces are TaF5 (Hirshfeld charge +0.10) and C2H6O (Hirshfeld charge +0.90). So this value isn't comparable with an intact ion's.", "ωB97M-V": 10.55, "PBE0-D3(BJ)": 10.26, "r²SCAN-D4": 10.2, "B2GP-PLYP-D3(BJ)": 10.68}, {"member": "TaF5(thf) (L = thf, tetrahydrofuran)", "note": "TaF5(thf)⁺ has 1 stretched or broken Ta–O bond (4.36 Å). Without the long bond, its pieces are TaF5 (Hirshfeld charge +0.08) and C4H8O (Hirshfeld charge +0.92). So this value isn't comparable with an intact ion's.", "ωB97M-V": 10.23, "PBE0-D3(BJ)": 9.94, "r²SCAN-D4": 9.86, "B2GP-PLYP-D3(BJ)": 10.38}, {"member": "TaF5(SMe2) (L = SMe2, dimethyl sulfide)", "note": "TaF5(SMe2)⁺ has 1 stretched or broken Ta–S bond (4.53 Å). Without the long bond, its pieces are TaF5 (Hirshfeld charge +0.10) and C2H6S (Hirshfeld charge +0.90). So this value isn't comparable with an intact ion's.", "ωB97M-V": 9.23, "PBE0-D3(BJ)": 9.07, "r²SCAN-D4": 9.02, "B2GP-PLYP-D3(BJ)": 9.26}], "agreement": {"margin": 0.05, "all methods": {"on_each_member's_sign": {"agree": 14, "disagree": 0}, "on_each_pair's_order": {"agree": 84, "disagree": 2, "too_close_to_tell": 5}}, "PBE0-D3(BJ) against ωB97M-V": {"on_each_member's_sign": {"agree": 14, "disagree": 0}, "on_each_pair's_order": {"agree": 85, "disagree": 1, "too_close_to_tell": 5}, "mean_difference": -0.209, "mean_absolute_difference_as_percent_of_the_mean_size": 2.0, "mean_absolute_difference_in_changes_between_members_as_percent_of_their_mean_size": 10.6}, "r²SCAN-D4 against ωB97M-V": {"on_each_member's_sign": {"agree": 14, "disagree": 0}, "on_each_pair's_order": {"agree": 86, "disagree": 1, "too_close_to_tell": 4}, "mean_difference": -0.257, "mean_absolute_difference_as_percent_of_the_mean_size": 2.5, "mean_absolute_difference_in_changes_between_members_as_percent_of_their_mean_size": 10.6}, "B2GP-PLYP-D3(BJ) against ωB97M-V": {"on_each_member's_sign": {"agree": 14, "disagree": 0}, "on_each_pair's_order": {"agree": 87, "disagree": 0, "too_close_to_tell": 4}, "mean_difference": 0.0543, "mean_absolute_difference_as_percent_of_the_mean_size": 0.6, "mean_absolute_difference_in_changes_between_members_as_percent_of_their_mean_size": 7.2}, "CCSD(T) against ωB97M-V": {"on_each_member's_sign": {"agree": 4, "disagree": 0}, "on_each_pair's_order": {"agree": 6, "disagree": 0}, "mean_difference": 0.0325, "mean_absolute_difference_as_percent_of_the_mean_size": 0.3, "mean_absolute_difference_in_changes_between_members_as_percent_of_their_mean_size": 3.0}}}, {"quantity": "the adiabatic electron affinity, in eV", "methods_and_checks": ["Single points in PySCF, in a triple-zeta basis with diffuse functions (quadruple zeta for CCSD(T)), on ωB97X-D3(BJ) structures, with a shared spin–orbit shift and, unless the value is vertical, zero-point energy. A member may never have been made. Each ion has the lowest form that any start reached. Other isomers weren't searched for, and may lie lower. The check that follows covers only the members that are marked as within it. On 36 measured adiabatic electron affinities of transition metals' compounds (mostly oxides and carbonyls, with only two halides), ωB97M-V is off by a mean of 0.20 eV (9.8%), which passes the limit of 12% that was set beforehand, as do its trends."], "members": [{"member": "TaF5(C2H4) (L = C2H4, ethylene)", "ωB97M-V": 1.7, "PBE0-D3(BJ)": 1.78, "r²SCAN-D4": 1.78, "B2GP-PLYP-D3(BJ)": 1.65}, {"member": "TaF5(CO) (L = CO, carbonyl)", "ωB97M-V": 1.71, "PBE0-D3(BJ)": 1.91, "r²SCAN-D4": 1.94, "B2GP-PLYP-D3(BJ)": 1.69}, {"member": "TaF5(PH3) (L = PH3, phosphine)", "ωB97M-V": 0.9, "PBE0-D3(BJ)": 0.87, "r²SCAN-D4": 0.81, "B2GP-PLYP-D3(BJ)": 0.76, "CCSD(T)": 0.82}, {"member": "TaF5(PMe3) (L = PMe3, trimethylphosphine)", "ωB97M-V": 0.64, "PBE0-D3(BJ)": 0.54, "r²SCAN-D4": 0.46, "B2GP-PLYP-D3(BJ)": 0.49}, {"member": "TaF5(AsH3) (L = AsH3, arsine)", "ωB97M-V": 0.91, "PBE0-D3(BJ)": 0.85, "r²SCAN-D4": 0.78, "B2GP-PLYP-D3(BJ)": 0.77, "CCSD(T)": 0.83}, {"member": "TaF5(NH3) (L = NH3, ammine)", "ωB97M-V": 0.44, "PBE0-D3(BJ)": 0.29, "r²SCAN-D4": 0.2, "B2GP-PLYP-D3(BJ)": 0.3, "CCSD(T)": 0.38}, {"member": "TaF5(NHMe2) (L = NHMe2, dimethylamine)", "ωB97M-V": 0.48, "PBE0-D3(BJ)": 0.32, "r²SCAN-D4": 0.19, "B2GP-PLYP-D3(BJ)": 0.33}, {"member": "TaF5(NMe3) (L = NMe3, trimethylamine)", "ωB97M-V": 0.52, "PBE0-D3(BJ)": 0.35, "r²SCAN-D4": 0.22, "B2GP-PLYP-D3(BJ)": 0.36}, {"member": "TaF5(py) (L = py, pyridine)", "ωB97M-V": 1.27, "PBE0-D3(BJ)": 1.42, "r²SCAN-D4": 1.48, "B2GP-PLYP-D3(BJ)": 1.2}, {"member": "TaF5(NCMe) (L = NCMe, acetonitrile)", "ωB97M-V": 1.08, "PBE0-D3(BJ)": 1.26, "r²SCAN-D4": 1.32, "B2GP-PLYP-D3(BJ)": 1.08}, {"member": "TaF5(OH2) (L = OH2, aqua)", "note": "The methods disagree on the form of TaF5(OH2)⁻: another is lower in PBE0-D3(BJ) and r²SCAN-D4, by up to 0.13 eV.", "ωB97M-V": 0.72, "PBE0-D3(BJ)": 0.61, "r²SCAN-D4": 0.47, "B2GP-PLYP-D3(BJ)": 0.58, "CCSD(T)": 0.66}, {"member": "TaF5(OMe2) (L = OMe2, dimethyl ether)", "ωB97M-V": 0.51, "PBE0-D3(BJ)": 0.36, "r²SCAN-D4": 0.16, "B2GP-PLYP-D3(BJ)": 0.36}, {"member": "TaF5(thf) (L = thf, tetrahydrofuran)", "ωB97M-V": 0.43, "PBE0-D3(BJ)": 0.25, "r²SCAN-D4": 0.1, "B2GP-PLYP-D3(BJ)": 0.27}, {"member": "TaF5(SMe2) (L = SMe2, dimethyl sulfide)", "note": "The methods disagree on the form of TaF5(SMe2)⁻: another is lower in PBE0-D3(BJ), r²SCAN-D4 and B2GP-PLYP-D3(BJ), by up to 0.39 eV.", "ωB97M-V": 0.74}]}, {"quantity": "the peak of the total cross section for ionisation by electrons, in Å²", "methods_and_checks": ["The binary-encounter-Bethe (BEB) model, on PySCF's Hartree–Fock orbitals with its threshold moved to DFT's ionisation energy, or on G₀W₀'s levels from ωB97X-D3(BJ). Both have core potentials beyond Ne. On 1 measured peak cross section of a transition metal's compound, BEB on Hartree–Fock's levels is off by 0.30 Å² (2.0%), but that is too few to judge."], "members": [{"member": "TaF5(C2H4) (L = C2H4, ethylene)", "BEB on Hartree–Fock's levels": 12.0, "BEB on G₀W₀'s levels": 14.5}, {"member": "TaF5(CO) (L = CO, carbonyl)", "BEB on Hartree–Fock's levels": 9.95, "BEB on G₀W₀'s levels": 12.1}, {"member": "TaF5(PH3) (L = PH3, phosphine)", "BEB on Hartree–Fock's levels": 11.5, "BEB on G₀W₀'s levels": 13.8}, {"member": "TaF5(PMe3) (L = PMe3, trimethylphosphine)", "BEB on Hartree–Fock's levels": 18.2, "BEB on G₀W₀'s levels": 21.7}, {"member": "TaF5(AsH3) (L = AsH3, arsine)", "BEB on Hartree–Fock's levels": 11.7, "BEB on G₀W₀'s levels": 14.0}, {"member": "TaF5(NH3) (L = NH3, ammine)", "BEB on Hartree–Fock's levels": 10.3, "BEB on G₀W₀'s levels": 12.6}, {"member": "TaF5(NHMe2) (L = NHMe2, dimethylamine)", "BEB on Hartree–Fock's levels": 14.6, "BEB on G₀W₀'s levels": 17.4}, {"member": "TaF5(NMe3) (L = NMe3, trimethylamine)", "BEB on Hartree–Fock's levels": 16.8, "BEB on G₀W₀'s levels": 19.9}, {"member": "TaF5(py) (L = py, pyridine)", "BEB on Hartree–Fock's levels": 17.9, "BEB on G₀W₀'s levels": 21.6}, {"member": "TaF5(NCMe) (L = NCMe, acetonitrile)", "BEB on Hartree–Fock's levels": 13.0, "BEB on G₀W₀'s levels": 15.7}, {"member": "TaF5(OH2) (L = OH2, aqua)", "BEB on Hartree–Fock's levels": 9.79, "BEB on G₀W₀'s levels": 12.0}, {"member": "TaF5(OMe2) (L = OMe2, dimethyl ether)", "BEB on Hartree–Fock's levels": 14.0, "BEB on G₀W₀'s levels": 16.8}, {"member": "TaF5(thf) (L = thf, tetrahydrofuran)", "BEB on Hartree–Fock's levels": 17.6, "BEB on G₀W₀'s levels": 21.1}, {"member": "TaF5(SMe2) (L = SMe2, dimethyl sulfide)", "BEB on Hartree–Fock's levels": 15.6, "BEB on G₀W₀'s levels": 18.6}], "agreement": {"BEB on G₀W₀'s levels against BEB on Hartree–Fock's levels": {"on_each_member's_sign": {"agree": 14, "disagree": 0}, "on_each_pair's_order": {"agree": 91, "disagree": 0}, "mean_difference": 2.78, "mean_absolute_difference_as_percent_of_the_mean_size": 20.1, "mean_absolute_difference_in_changes_between_members_as_percent_of_their_mean_size": 16.8}}}, {"quantity": "the mean static electronic polarisability, in Å³", "methods_and_checks": ["ωB97M-V without its VV10 term, in PySCF, with all electrons in x2c-TZVPPall and diffuse functions. The polarisability is the electronic part alone, from the dipole in small static fields. The check that follows covers only the members that are marked as within it. On 16 measured polarisabilities (of hydrides, halides, three metallocenes and OsO4), ωB97M-V is off by a mean of 0.31 Å³ (3.6%), which passes the limit of 6% that was set beforehand, as do its trends."], "members": [{"member": "TaF5(C2H4) (L = C2H4, ethylene)", "ωB97M-V": 9.77}, {"member": "TaF5(CO) (L = CO, carbonyl)", "ωB97M-V": 7.86}, {"member": "TaF5(PH3) (L = PH3, phosphine)", "ωB97M-V": 10.2}, {"member": "TaF5(PMe3) (L = PMe3, trimethylphosphine)", "ωB97M-V": 15.4}, {"member": "TaF5(AsH3) (L = AsH3, arsine)", "ωB97M-V": 10.9}, {"member": "TaF5(NH3) (L = NH3, ammine)", "ωB97M-V": 7.76}, {"member": "TaF5(NHMe2) (L = NHMe2, dimethylamine)", "ωB97M-V": 11.2}, {"member": "TaF5(NMe3) (L = NMe3, trimethylamine)", "ωB97M-V": 12.9}, {"member": "TaF5(py) (L = py, pyridine)", "ωB97M-V": 15.3}, {"member": "TaF5(NCMe) (L = NCMe, acetonitrile)", "ωB97M-V": 10.5}, {"member": "TaF5(OH2) (L = OH2, aqua)", "ωB97M-V": 7.2}, {"member": "TaF5(OMe2) (L = OMe2, dimethyl ether)", "ωB97M-V": 10.6}, {"member": "TaF5(thf) (L = thf, tetrahydrofuran)", "ωB97M-V": 13.4}, {"member": "TaF5(SMe2) (L = SMe2, dimethyl sulfide)", "ωB97M-V": 13.0}]}]}